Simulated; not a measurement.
{"formula": "La2Ni3GaGe4", "space_group": "P-4m2", "property": "relaxed structure and formation energy", "method": {"name": "r²SCAN", "program": "dft", "known_error": "On alloys and other crystals with few anions or none in our tests, it missed measured formation enthalpies by 0.05 eV per atom and volumes by 1.5% on average. Its competing phases and elements may have used any of our builds. Put on one zero, their energies agreed within 0.13 meV per atom in nine of ten, but about one magnetic run in fifty ended in another state."}, "notes": ["A learned potential took the relaxation's first steps, and DFT finished it. No distortion of lower symmetry was looked for, except any that an order of spins or orbitals brings, so the crystal may be unstable against one.", "The hull is built from a list of measured and predicted phases of these elements, in the same method. Most of those were relaxed by a learned potential and then loosely by DFT, which in a few left the potential's cell as it was.", "In our tests the cohesive energies of 22 transition metals missed by 0.4 eV per atom on average, and a compound carries its elements' errors in proportion.", "The states at the Fermi level are averaged over about 0.1 eV.", "A label such as Ni1 counts that element's sites, in the structure's order.", "Our list of phases has no other structure of this formula, so none was compared."], "structure": {"cell": {"a": 4.2, "c": 10.01}, "sites": [["La", "2g", 0, 0.5, 0.258], ["Ni", "1a", 0, 0, 0], ["Ni", "2g", 0, 0.5, 0.6171], ["Ga", "1b", 0.5, 0.5, 0], ["Ge", "1c", 0.5, 0.5, 0.5], ["Ge", "1d", 0, 0, 0.5], ["Ge", "2g", 0, 0.5, 0.8571]], "relaxed_in": "r²SCAN", "before_relaxation": {"source": "a calculated one from the Alexandria database", "space_group": "P-4m2", "cell": {"a": 4.213, "c": 10.136}, "sites": [["La", "2g", 0, 0.5, 0.2581], ["Ni", "1a", 0, 0, 0], ["Ni", "2g", 0, 0.5, 0.6192], ["Ga", "1b", 0.5, 0.5, 0], ["Ge", "1c", 0.5, 0.5, 0.5], ["Ge", "1d", 0, 0, 0.5], ["Ge", "2g", 0, 0.5, 0.8558]]}}, "values": {"formation_energy_eV_per_atom": -0.692, "energy_above_hull_meV_per_atom": 36, "cohesive_energy_eV_per_atom": 4.71, "band_gap_eV": 0.0, "states_at_fermi_level_per_eV_per_atom": 0.43, "unenhanced_sommerfeld_coefficient_mJ_per_K2_per_mol_of_atoms": 1.02, "density_g_per_cm3": 7.66, "volume_Å3_per_atom": 17.65, "magnetic_order": "none", "dimensions_of_bonding": 3, "is_polar": false, "nearest_neighbours_Å": {"Ni–Ge": 2.4, "Ga–Ge": 2.54, "La–Ge": 3.19}, "neighbours": {"La": "8 Ge (4 at 3.19 and 4 at 3.21 Å), 6 Ni (4 at 3.22 and 2 at 3.33 Å) and 2 Ga at 3.33 Å", "Ni1": "4 Ge at 2.54 Å, 4 Ga at 2.97 Å and 4 La at 3.33 Å", "Ni2": "5 Ge at 2.40 Å and 4 La at 3.22 Å", "Ga": "4 Ge at 2.54 Å, 4 Ni at 2.97 Å and 4 La at 3.33 Å", "Ge1 and Ge2": "4 Ni at 2.40 Å, 4 Ge at 2.97 Å and 4 La at 3.21 Å", "Ge3": "3 Ni (1 at 2.40 and 2 at 2.54 Å), 2 Ga at 2.54 Å and 4 La at 3.19 Å"}, "shortest_distances_of_other_pairs_Å": {"Ni–Ni": 3.78}, "lowest_mixture_of_other_formulas": [{"formula": "LaNiGe2", "space_group": "Cmcm", "share_of_atoms": 0.8, "formation_energy_eV_per_atom": -0.809, "structure_is_from": "the Materials Project"}, {"formula": "NiGa", "space_group": "P6/mmm", "share_of_atoms": 0.2, "formation_energy_eV_per_atom": -0.402, "structure_is_by_analogy": true}], "energy_above_that_mixture_meV_per_atom": 36}, "notes_on_the_results": {"notes": ["The formation energy is relative to double hcp La, ferromagnetic fcc Ni, α-Ga and diamond Ge.", "The NiGa in the mixture lies 41 meV per atom below a measured form, which is in space group Pm-3m (COD 1523760).", "No lower state came from starting with parallel or opposed spins."]}, "run_times": {"relaxation_and_ground_state": ["The learned potential PET-OMat, first guess at the structure, which DFT may not use (10 atoms): 6 s on 4 vCPUs (AMD EPYC).", "r²SCAN single point, 9 runs (10 atoms): from 13 s (196 k-points, light settings) to 41 s (196 k-points, spin-polarised, light settings) on 4 vCPUs (AMD EPYC), summing to 3.5 min.", "r²SCAN single point, 3 runs (20 atoms, spin-polarised, light settings): from 12 s (98 k-points) to 26 s (108 k-points) on 16 vCPUs (AMD EPYC), summing to 53 s.", "r²SCAN relaxation (10 atoms, 256 k-points, 5 steps): 13 s on 16 vCPUs (AMD EPYC).", "r²SCAN single point with band energies (10 atoms, 256 k-points, bands at 126 k-points): 14 s on 16 vCPUs (AMD EPYC).", "Together these used 36 vCPU-minutes."]}}